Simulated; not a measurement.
{"step": "AlI* → Al* + I*", "face": "Mo(321)", "about": "Part of a network of reactions for the thermal atomic layer deposition of Mo on itself. The slab was cut from the crystal at rev-vdW-DF2's lattice (a = 3.149 Å), and is 8.2 Å thick, with its lowest 45% of atoms held. It has narrow (110) terraces, between close-packed steps. In rev-vdW-DF2's tests of this slab with Cl, CO and an adatom, a finer k-mesh than the energies' moved an energy of adsorption by up to 0.02 eV (0.9%), a wider cell (where the site was the same) by 0.010 eV (0.5%), and more held layers by 0.007 eV (0.4%), where the percentages are of those energies' mean size.", "method": "Plane-wave PAW DFT in our DFT code. rev-vdW-DF2 made the structures and vibrations, from starts that learned potentials proposed, and r²SCAN+rVV10, optB88-vdW and RPBE are single points on those structures. optB88-vdW is close kin to rev-vdW-DF2, so their agreement shows little, and RPBE has no dispersion, so it binds large fragments too weakly. A star marks what is adsorbed. Each fragment is alone in its cell on a clean face, where a film that grows is crowded and rough. Energies are electronic, with no zero-point energy unless they say so. The slab is Mo66, with its lowest 30 atoms held, in a cell of 1.11 nm² by 25 Å, with a dipole correction. Its k-mesh is 2×2 shifted for structures and 3×3 for energies, which are extrapolated from a Gaussian smearing of 0.2 eV. Each energy had a search for lower electronic states. rev-vdW-DF2's also tested for a magnet, and the other methods have spin only where it found one. Wavenumbers are with the slab held still, so by the reduced mass the stretch of a bond to one of its atoms is too low, by up to about half where that atom is much the lighter. Reactants and products are each at their lowest found, and apart, from runs that aren't among those timed here. Free molecules and solids were relaxed in rev-vdW-DF2 too, in cells and meshes of their own, and each method has one cutoff for them and the slab. Atoms count as bonded within 1.22 times the sum of their covalent radii plus 0.1 Å, and hollows of different stacking aren't told apart.", "search": "The learned potential PET-MAD began 18 scans and 40 guesses with the bonds half made, and refined the lowest, which it also tried at 24 other places. Another learned potential climbed from 32 copies of the lowest tops. DFT tried 1 of the lowest paths, and a lower one may exist. Moves between sites and conformers are taken to be faster than the step. One calculator jumped between all these structures, which is the likely cause of any warning on its trajectory's energy.", "known_errors": ["Against 15 barriers of small molecules on Ru, Rh, Ir and NiAl, derived from measurements (three are those of functionals that match molecular beams, one of them RPBE), the mean absolute error was 0.41 eV (46% of the mean size) in rev-vdW-DF2, 0.50 (55%) in r²SCAN+rVV10, 0.35 (39%) in optB88-vdW and 0.16 (18%) in RPBE. On average rev-vdW-DF2 put the 7 from the gas 0.56 eV (77%) too low, the 5 splittings on the surface 0.29 eV (31%) too low and the 3 recombinations 0.28 eV (22%) too high. In rev-vdW-DF2, 29 differences between them of over 0.2 eV (0.87 on average) were 58% off, and 86% had the right sign. So rev-vdW-DF2 missed our pass mark (0.2 eV and 25%, with differences under 50% off and 85% right in sign). RPBE met it. Trends between faces are barely tested. No measured case had a halogen, a precursor or a large ligand, or was on Mo or a silicide.", "In all 26 whole reactions that were checked against tabulated enthalpies (of metal halides, carbonyls and RuO₄), all four methods put the way from the gaseous precursor to the film too far uphill, by a mean 1.6 to 1.9 eV a molecule (47% to 57% of the mean size). Their spread doesn't show this error, and how it's shared among the steps is unknown.", "A random 162 steps were searched again on PET-MAD alone, about three times as hard and from another seed. In rev-vdW-DF2 its top was over 0.1 eV lower (about 14% of a typical barrier) in 24, and that much higher in 11. Only 10 of the lower ones were converged saddles that lead to the products, and those were at most 0.5 eV lower.", "As a test of the program alone, VASP made r²SCAN+rVV10 single points on the same structures for 1099 steps of smaller fragments without spin. Its barriers differed from our DFT code's by a mean 0.004 eV (0.6% of their mean size), and by at most 0.03."], "outcome": "The top is a saddle that was converged on DFT's forces, with a negative curvature along its mode. DFT relaxations from its two sides gave the structures before and after it. Those could stop at 0.05 eV/Å, so either may be a shelf and no true minimum.", "top_above_the_reactants_eV": {"rev-vdW-DF2": 0.06, "r²SCAN+rVV10": 0.09, "optB88-vdW": 0.05, "RPBE": 0.07, "range": "0.04 eV, of values near zero (0.04 eV without RPBE)"}, "top_above_the_free_molecule_eV": {"rev-vdW-DF2": -4.03, "r²SCAN+rVV10": -4.6, "optB88-vdW": -3.89, "RPBE": -3.33, "range": "1.27 eV, 32% of their mean size (0.71 eV without RPBE)", "signs": "agree"}, "reaction_energy_eV": {"rev-vdW-DF2": -0.37, "r²SCAN+rVV10": -0.39, "optB88-vdW": -0.35, "RPBE": -0.29, "range": "0.10 eV, 29% of their mean size (0.04 eV without RPBE)", "signs": "agree"}, "rates": {"about": "By transition-state theory, at kT/h over the highest in free energy of the top and the two sides, with no tunnelling, diffusion or count of equivalent paths. Where two fragments meet, a constant is per site, and is to be multiplied by both coverages. The adsorbate's atoms vibrate harmonically on a rigid slab, with imaginary modes and those under 50 cm⁻¹ raised to that, which understates the entropy of what is loosely bound.", "°C": [200, 300, 400], "forward": {"rev-vdW-DF2_zero_point_change_to_the_top_eV": 0.0, "rev-vdW-DF2_prefactor_over_the_top_at_300_°C_per_s": "1.3e+12", "log10_rate_constant_per_s": {"rev-vdW-DF2": [11.6, 11.7, 11.7], "r²SCAN+rVV10": [11.2, 11.3, 11.5], "optB88-vdW": [11.6, 11.7, 11.8], "RPBE": [11.4, 11.5, 11.6], "range": [0.4, 0.4, 0.3], "range_without_RPBE": [0.4, 0.4, 0.3]}}, "backward": {"rev-vdW-DF2_zero_point_change_to_the_top_eV": 0.0, "rev-vdW-DF2_prefactor_over_the_top_at_300_°C_per_s": "1.6e+12", "log10_rate_constant_per_s": {"rev-vdW-DF2": [7.7, 8.5, 9.1], "r²SCAN+rVV10": [7.1, 8.0, 8.6], "optB88-vdW": [7.9, 8.7, 9.2], "RPBE": [8.4, 9.0, 9.5], "range": [1.3, 1.0, 0.9], "range_without_RPBE": [0.8, 0.7, 0.6]}}, "from_the_gas": {"about": "Of an ideal gas that is trapped at every collision, and then either leaves or takes this step, on 15 sites a nm².", "collisions_per_site_and_s_at_10_Pa": [6500.0, 5900.0, 5500.0], "log10_chance_per_collision": {"rev-vdW-DF2": [0.0, 0.0, 0.0], "r²SCAN+rVV10": [0.0, 0.0, 0.0], "optB88-vdW": [0.0, 0.0, 0.0], "RPBE": [0.0, 0.0, 0.0], "range": [0.0, 0.0, 0.0], "range_without_RPBE": [0.0, 0.0, 0.0]}}}, "in_rev-vdW-DF2": {"apart": {"AlI*": "Al to 6 Mo; I to 2 Mo", "Al*": "Al to 6 Mo", "I*": "I to 3 Mo"}, "along_the_path": {"before": {"eV_against_the_top_on_the_structures_mesh": -0.05, "parting_Al1–I2_Å": 2.82, "bonded": "Al to 6 Mo; I to 2 Mo"}, "top": {"eV_against_the_top_on_the_structures_mesh": 0.0, "parting_Al1–I2_Å": 3.33, "bonded": "Al to 6 Mo; I to 2 Mo"}, "after": {"eV_against_the_top_on_the_structures_mesh": -0.34, "parting_Al1–I2_Å": 4.22, "bonded": "Al to 6 Mo; I to 3 Mo"}}, "at_the_top": {"bonds_to_the_slab_Å": {"Al1–Mo(s)": [2.59, 2.59, 2.8, 2.88, 3.03, 3.22], "I2–Mo(s)": [2.84, 2.86]}, "bader_charge_e": 0.11, "bader_charges_e": {"Al1": 0.56, "I2": -0.45}, "work_function_eV": {"clean": 4.45, "with_it": 4.43}, "d_band_centre_of_the_bonded_atoms_when_clean_eV": -0.2, "largest_move_of_a_slab_atom_Å": 0.1, "wavenumbers_cm-1": "27i 57 116 137 223 278", "structure_Å": "Al1 0.00 0.00 0.79; I2 -2.31 -1.64 2.54; Mo(s) -1.12 0.25 -1.52; Mo(s) 0.94 -1.63 -1.38; Mo(s) -0.13 2.64 -0.69; Mo(s) 1.92 0.82 -0.73; Mo(s) -3.10 -0.48 0.06; Mo(s) -1.10 -2.48 0.08"}}, "notes": ["No barrier was sought between the gas and its adsorbed state."], "run_times": ["a search for a fragment's poses with the learned potential PET-MAD (68 atoms): 74 s on 16 vCPUs (Intel Xeon).", "a search for a step's saddles with the learned potential PET-MAD (68 atoms): 436 s on 16 vCPUs (Intel Xeon).", "rev-vdW-DF2 search for a saddle and its ends in our DFT code, with the learned potential PET-MAD choosing the steps (68 atoms): 892 s on 16 vCPUs (Intel Xeon).", "rev-vdW-DF2 relaxation of a slab in our DFT code (66 atoms): 29 s on 16 vCPUs (AMD EPYC).", "rev-vdW-DF2 single point on a slab in our DFT code, with a search for lower electronic states, 3 runs (66 to 68 atoms): 16 to 384 s each on 16 vCPUs (AMD EPYC).", "r²SCAN+rVV10 single point on a slab in our DFT code, with a search for lower electronic states, 2 runs (66 to 68 atoms): 117 to 328 s each on 16 vCPUs (AMD EPYC, Intel Xeon).", "optB88-vdW single point on a slab in our DFT code, with a search for lower electronic states, 2 runs (66 to 68 atoms): 36 to 52 s each on 16 vCPUs (AMD EPYC).", "RPBE single point on a slab in our DFT code, with a search for lower electronic states, 2 runs (66 to 68 atoms): 34 to 63 s each on 16 vCPUs (AMD EPYC, Intel Xeon).", "searches for saddles and their ends with a learned potential, and not DFT (68 atoms): 16 s on one shared H100.", "rev-vdW-DF2 force constants of an adsorbate by finite differences in our DFT code (68 atoms): 179 s on 16 vCPUs (AMD EPYC)."]}